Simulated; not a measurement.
{"formula": "CaFeSi2O6", "space_group": "C2/c", "property": "the electronic and static permittivities, Born charges and optical vibrations at Γ", "method": {"name": "the dielectric response, starting from the crystal as relaxed in revPBE+D3", "program": "our DFT code", "run_in": "revPBE+D3", "as_run": ["Our DFT code calculated the response to a field and the vibrations at Γ by perturbation theory in revPBE+D3, for the relaxed crystal, in its magnetic order. The k-mesh may be coarse for the vibrations. It wasn't refined further, since a small error in their forces would change the static permittivity by under 4%."], "by_quantity": ["birefringence: revPBE+D3, of the electrons alone, at long wavelengths; in size", "refractive index: revPBE+D3, of the electrons alone, at long wavelengths"], "in_general": "Perturbation theory gives the electronic permittivity and, except in most magnets, the Born charges. Where it can't take the ground state's functional, another stands in. Harmonic vibrations give the ions' part. Against measurements, r²SCAN's electronic permittivity was typically 5% off (HSE06's 2%), at worst 31% high or 66% low, and the top frequency 3%. Across 120 crystals, r²SCAN's static permittivity was typically 4% off below 20, and 21% above. Our DFT code gives the electrons' response and force constants. A repeat uses VASP. Our own scripts take slopes where runs give only forces or Berry phases, impose symmetry and sum rules, find the modes, and apply Gonze and Lee's formulas.", "caveats": ["In our tests r²SCAN's ε∞ was 7% above measurement in GaAs, but 29% in Cu₂O, whose band edge has d states."]}, "caution": "Some of these results are doubtful; see the notes after them.", "values": {"electronic_permittivity": 21.32, "static_permittivity": 35.8, "refractive_index": 4.618, "birefringence": 5.621, "lowest_optical_vibration_at_Γ_in_cm⁻¹": 99, "highest_vibration_at_Γ_without_the_longitudinal_shift_in_cm⁻¹": 1005, "highest_vibration_at_Γ_with_the_longitudinal_shift_in_cm⁻¹": 1094}, "structure": {"cell": {"a": 9.969, "b": 8.896, "c": 5.194, "beta": 103.53}, "sites": [["Ca", "4e", 0, 0.1963, 0.25], ["Fe", "4e", 0, 0.581, 0.25], ["Si", "8f", 0.2105, 0.0967, 0.7675], ["O", "8f", 0.1228, 0.4046, 0.1555], ["O", "8f", 0.1348, 0.2523, 0.6704], ["O", "8f", 0.148, 0.0247, 0.0152]], "relaxed_in": "revPBE+D3", "starting_structure": "a measured one from the Crystallography Open Database"}, "notes_on_the_results": {"notes": ["Our DFT code calculated the response to a field and the vibrations at Γ by perturbation theory in revPBE+D3, for the relaxed crystal, in its magnetic order. The k-mesh may be coarse for the vibrations. It wasn't refined further, since a small error in their forces would change the static permittivity by under 4%.", "Electronic permittivity ε∞, with the ions held: 3.88 along b, and from 3.59 to 56.50 in the plane of a and c, with a mean of 21.32. Well below the gap and above the vibrations, the mean gives a refractive index of 4.618, and the birefringence is 5.621. In revPBE+D3, whose gaps are usually too narrow, the least direct gap is only 0.33 eV, so the index and the figures that follow from it may be too large. In our tests r²SCAN's ε∞ was 7% above measurement in GaAs, but 29% in Cu₂O, whose band edge has d states.", "Born charges in e, as means over directions: Ca +3.65 (principal values +2.41, +2.60 and +5.94), Fe +1.25 (principal values −1.41, +2.38 and +2.78), Si +3.20 (principal values +1.75, +3.45 and +4.39), O1 −1.41 (principal values −3.93, −1.94 and +1.63), O2 −2.31 (principal values −4.37, −1.39 and −1.18), O3 −1.92 (principal values −3.15, −1.65 and −0.96).", "Static permittivity, with the ions free and the cell held: 9.36 along b, and from 10.1 to 87.9 in the plane of a and c, with a mean of 35.8. Of the 14.5 that the ions add to the mean, 2.98 comes from the vibration at 218 cm⁻¹ (kinetic energy 56% O and 39% Fe), 2.88 from that at 335 cm⁻¹ (80% O and 12% Fe) and 2.03 from that at 212 cm⁻¹ (43% Ca, 36% Fe and 20% O). The lowest vibration that adds 0.1 or more is at 117 cm⁻¹ (40% Ca, 33% O and 23% Fe), and adds 1.01. The polar vibrations' mean frequency, weighted by what each adds and taken over inverse squares, is 229 cm⁻¹.", "Optical vibrations at Γ, without the longitudinal shift, run from 99 to 1005 cm⁻¹, and number 57. The lowest one's kinetic energy is 38% Fe, 34% Ca, 18% O and 10% Si, and the highest one's 56% O and 44% Si. With the field that a long polar wave brings, the highest frequency in any direction is 1094 cm⁻¹."], "on_the_method": {"caveats": ["In revPBE+D3, whose gaps are usually too narrow, the least direct gap is only 0.33 eV, so the index and the figures that follow from it may be too large."]}}, "run_times": {"this_calculation": ["Our DFT code, revPBE+D3 DFPT Γ-point phonons, permittivity and Born charges with their ground state (40 atoms, 84 k-points, spin-polarised): 3.3 h on 32 vCPUs (Intel Xeon)."]}}